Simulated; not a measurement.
{"material": "amorphous SiO₂/largely crystalline HfO₂ with an oxide layer of 75% Y and 25% Ti", "family": "dipole layers between amorphous silica and largely crystalline hafnia", "design": {"dopant": "Ti", "codopant": "Y", "share": 75}, "added_cations_1e14_per_cm2": {"Ti": 1.81, "Y": 5.44}, "method": "Learned potentials made this structure. NEP89 quenched the two films, and PET-MAD relaxed them, and then, with every mass set to 25 u, melted the middle of the stack at 5000 K, held it at 3200 K for 4.5 ps, cooled it to 1400 K in 9 ps and then to 100 K, and relaxed it. r²SCAN at 500 eV (PAW, Γ point, dipole correction) then relaxed it for up to 12 steps, towards 0.12 eV/Å. Atoms tagged 0 stayed where the potentials put them, and those tagged 2 moved as one body. The undoped stacks' and crystalline oxides' values were calculated beforehand in the DFT code, with the same PAW files. A threshold shift is the vacuum step of a blank, which is the same stack with a layer of HfO₂, less this stack's.", "check_against_measurements": "This method missed its check: for six elements, differences between mean shifts were 0.32 V off, where 0.25 was allowed and predicting no change gives 0.44. That supports a large change's direction, and not its size. The other quantities are unchecked. Measured with Ti alone, in other stacks: about +0.25 V for 1 nm of its oxide (Maeng et al., Applied Physics Letters 96, 082905, 2010). Measured with Y alone, in other stacks: −0.14 V for 0.1 nm of its oxide, and −0.22 V for 0.7 nm (Zheng et al., IEEE Transactions on Electron Devices, 2022).", "limits": "There is no silicon channel, gate metal or fixed charge, and the layer was put at the interface by hand. The potentials have no explicit long-range electrostatics. PET-MAD's energies favour large dipoles more than r²SCAN's do, so it probably exaggerates differences between layers. The slab's free faces can set its gap. The melt's height is fixed by an assumed volume for each oxide, which the added thickness mostly repeats.", "note": "This is one small glass. Its step scatters from glass to glass by 0.6 to 1.2 V, depending on the layer, so only the mean of many is a prediction. A state's shares are as the DFT code divides it among the atoms, and another division would give other shares.", "zero_of_the_shifts": "The blank only adds HfO₂ to HfO₂, which should shift nothing, yet its vacuum step lies 0.26 ± 0.05 V from that of the stack with no layer, for an unknown cause. So the zero of these shifts is unsure by about that much, and those from the blank were mostly more negative than the measured ones. This layer's mean shift is negative from the blank and positive from the stack with no layer, so the calculation doesn't show which way it moves a threshold.", "threshold_shift_of_all_cells_V": {"mean": -0.217, "standard_error": 0.07, "cells": 128, "mean_from_the_stack_with_no_layer": 0.047}, "r2SCAN": {"vacuum_step_hafnia_less_silica_eV": -1.255, "slab_gap_eV": 3.316, "highest_filled_state_shares": {"O": 0.94, "Si": 0.0, "Hf": 0.06, "Y": 0.0, "Ti": 0.0}, "lowest_empty_state_shares": {"O": 0.21, "Si": 0.0, "Hf": 0.03, "Y": 0.01, "Ti": 0.75}, "threshold_shift_V": -0.246, "largest_force_left_eV_per_angstrom": 0.044, "dopants": {"Ti": {"effective_coordination_number": 4.7, "oxygen_bond_angstrom": 1.889, "share_of_its_oxygens_on_Si": 0.3, "share_of_its_oxygens_on_Hf": 0.7}, "Y": {"effective_coordination_number": 5.63, "oxygen_bond_angstrom": 2.315, "share_of_its_oxygens_on_Si": 0.29, "share_of_its_oxygens_on_Hf": 0.67}}, "Si_O_Si_bridges": 43, "oxygens_on_one_Si": 10, "O_O_bonds": 0}, "structure_from_the_learned_potentials": {"cell_angstrom": [10.5, 10.5, 29.0], "elements": "O Si O O O O Si O O O Si O O O Si O O Si O Si O Si O O O Si O Si Si O Si Si O O O O Si O O O O O Si O O O O O Si Si Si Si O O O O O O O O Si O O Si Si Si O O Si O Si O O Hf O Hf Hf Hf Hf O Hf O Hf Hf O O Hf O Hf O Hf O Hf O O Hf O O O Hf O Hf O O O O O O O O O O Hf O O O O O O O O O O O Hf Hf Hf O Hf O O Hf O O O O Hf O Hf O Hf O O O O O O Y Y Y Y O O O O Ti O O Y O Ti O O O Y", "tags": "010100001001101001000101011101000010001111011110110101011011111010010011112211221221121212112222111112212221122121222111122212211112121112222121111111111111111111111", "positions_angstrom": [[2.121, 7.28, 5.171], [6.542, 9.309, 9.694], [10.264, 1.556, 7.906], [6.197, 1.547, 19.151], [2.691, 8.242, 7.661], [8.355, 8.876, 6.726], [4.831, 10.38, 6.055], [0.05, 10.174, 5.945], [8.053, 2.232, 10.687], [6.27, 8.581, 8.294], [0.687, 0.964, 6.682], [3.335, 7.748, 12.02], [1.336, 2.473, 9.887], [10.127, 7.461, 5.542], [2.005, 6.911, 11.43], [0.096, 8.623, 7.958], [5.405, 4.219, 6.321], [6.003, 4.666, 9.766], [1.073, 3.748, 7.511], [0.381, 2.865, 8.665], [3.674, 9.359, 5.476], [8.718, 3.738, 10.58], [3.021, 3.514, 5.648], [8.03, 9.084, 10.301], [0.8, 4.905, 5.187], [4.469, 4.436, 14.761], [3.938, 9.001, 15.585], [5.886, 0.448, 12.906], [0.868, 6.426, 5.755], [7.573, 4.867, 10.206], [1.425, 3.586, 5.936], [3.498, 0.993, 8.278], [4.831, 1.484, 5.581], [4.603, 10.494, 7.647], [6.382, 0.428, 9.595], [6.742, 6.724, 6.564], [9.913, 8.779, 6.496], [4.023, 2.496, 7.88], [3.305, 0.821, 9.869], [3.494, 3.016, 11.277], [5.892, 3.052, 9.555], [7.933, 5.994, 14.217], [6.857, 8.356, 6.808], [5.135, 5.103, 11.042], [2.52, 5.392, 11.152], [9.706, 3.766, 9.308], [5.852, 7.48, 13.06], [1.055, 6.288, 7.374], [3.77, 4.529, 11.672], [7.403, 7.4, 13.638], [1.317, 7.613, 8.264], [8.502, 9.396, 11.835], [0.813, 2.128, 5.533], [1.035, 6.817, 12.739], [2.126, 0.716, 7.425], [9.595, 4.643, 17.948], [0.924, 9.158, 15.631], [6.137, 9.443, 5.812], [5.757, 1.645, 11.83], [1.49, 7.41, 9.921], [4.824, 8.385, 12.125], [9.498, 3.852, 12.0], [4.684, 9.853, 12.831], [5.452, 5.758, 6.934], [6.505, 1.815, 10.395], [3.242, 7.932, 6.143], [4.287, 6.706, 6.328], [5.45, 8.613, 10.668], [4.372, 2.923, 6.336], [5.309, 5.519, 8.541], [2.468, 1.836, 10.866], [8.522, 7.916, 12.571], [7.786, 7.426, 19.556], [9.374, 9.132, 16.065], [2.508, 3.45, 21.808], [4.258, 4.864, 22.294], [5.866, 8.881, 16.226], [7.696, 0.468, 18.327], [4.257, 10.111, 22.307], [6.012, 5.976, 22.013], [6.05, 8.338, 19.796], [9.506, 3.446, 21.812], [0.757, 4.861, 22.294], [9.5, 8.585, 19.728], [7.476, 8.41, 14.925], [2.507, 0.724, 22.011], [9.66, 3.487, 19.652], [4.256, 8.737, 23.779], [1.872, 3.815, 15.761], [7.754, 3.489, 23.766], [2.367, 8.595, 19.501], [5.947, 4.451, 17.897], [9.508, 2.195, 23.396], [2.507, 8.698, 21.824], [4.254, 3.492, 23.764], [0.759, 10.11, 22.307], [7.787, 9.954, 20.13], [7.732, 4.195, 20.146], [2.791, 10.116, 18.222], [0.512, 6.105, 17.712], [0.779, 9.689, 20.231], [7.76, 4.862, 22.297], [0.757, 6.296, 23.824], [0.717, 4.799, 20.169], [4.258, 1.053, 23.824], [6.005, 3.452, 21.81], [6.005, 8.699, 21.824], [2.341, 7.297, 17.53], [9.634, 0.792, 15.039], [0.758, 1.052, 23.825], [0.76, 3.49, 23.764], [4.031, 4.714, 13.256], [2.508, 7.443, 23.403], [4.231, 4.662, 20.085], [7.763, 6.296, 23.827], [9.507, 0.719, 22.016], [6.01, 0.724, 22.013], [9.04, 1.958, 18.371], [9.5, 9.691, 18.008], [7.298, 2.111, 16.587], [4.6, 1.038, 16.843], [9.509, 5.974, 22.009], [9.506, 8.695, 21.822], [4.258, 6.297, 23.823], [5.897, 3.498, 19.632], [7.756, 10.109, 22.309], [6.008, 2.2, 23.394], [3.835, 2.206, 19.3], [2.287, 3.48, 19.686], [2.165, 4.53, 17.848], [5.839, 9.583, 18.208], [2.508, 2.2, 23.393], [4.312, 9.934, 20.229], [2.506, 5.976, 22.008], [0.562, 7.371, 19.304], [5.957, 7.061, 16.917], [9.47, 2.278, 16.324], [7.758, 1.05, 23.829], [9.509, 7.442, 23.403], [0.758, 8.737, 23.779], [6.01, 7.445, 23.405], [9.482, 7.202, 16.75], [7.753, 8.736, 23.78], [0.796, 2.287, 19.664], [1.092, 2.15, 16.535], [4.259, 7.452, 19.511], [5.985, 4.068, 15.157], [7.638, 5.351, 16.492], [10.357, 1.654, 12.918], [2.475, 0.205, 16.214], [10.065, 5.212, 13.682], [0.917, 3.464, 14.071], [9.086, 3.935, 15.404], [3.722, 3.036, 15.296], [5.856, 1.079, 14.388], [4.444, 0.602, 18.78], [7.563, 10.077, 16.54], [9.781, 10.285, 12.028], [4.185, 5.898, 17.94], [0.951, 5.692, 15.66], [5.709, 2.171, 15.818], [1.787, 1.226, 12.161], [3.689, 5.568, 15.631], [7.256, 10.171, 12.591], [2.327, 7.464, 15.196]]}, "structure_after_r2SCAN": {"cell_angstrom": [10.5, 10.5, 29.0], "elements": "O Si O O O O Si O O O Si O O O Si O O Si O Si O Si O O O Si O Si Si O Si Si O O O O Si O O O O O Si O O O O O Si Si Si Si O O O O O O O O Si O O Si Si Si O O Si O Si O O Hf O Hf Hf Hf Hf O Hf O Hf Hf O O Hf O Hf O Hf O Hf O O Hf O O O Hf O Hf O O O O O O O O O O Hf O O O O O O O O O O O Hf Hf Hf O Hf O O Hf O O O O Hf O Hf O Hf O O O O O O Y Y Y Y O O O O Ti O O Y O Ti O O O Y", "tags": "010100001001101001000101011101000010001111011110110101011011111010010011112211221221121212112222111112212221122121222111122212211112121112222121111111111111111111111", "positions_angstrom": [[2.121, 7.28, 5.171], [6.506, 9.372, 9.649], [10.264, 1.556, 7.906], [5.774, 1.818, 18.864], [2.691, 8.242, 7.661], [8.355, 8.876, 6.726], [4.831, 10.38, 6.055], [0.05, 10.174, 5.945], [8.056, 2.287, 10.624], [6.27, 8.581, 8.294], [0.687, 0.964, 6.682], [3.218, 7.872, 11.941], [1.237, 2.465, 9.953], [10.127, 7.461, 5.542], [1.939, 6.976, 11.36], [0.096, 8.623, 7.958], [5.405, 4.219, 6.321], [5.998, 4.68, 9.737], [1.073, 3.748, 7.511], [0.381, 2.865, 8.665], [3.674, 9.359, 5.476], [8.694, 3.805, 10.473], [3.021, 3.514, 5.648], [7.964, 9.095, 10.287], [0.8, 4.905, 5.187], [4.187, 4.692, 14.613], [3.576, 9.171, 15.337], [5.806, 0.568, 12.774], [0.868, 6.426, 5.755], [7.559, 4.937, 10.137], [1.425, 3.586, 5.936], [3.498, 0.993, 8.278], [4.831, 1.484, 5.581], [4.603, 10.494, 7.647], [6.429, 0.485, 9.472], [6.742, 6.724, 6.564], [9.913, 8.779, 6.496], [4.023, 2.496, 7.88], [3.273, 0.864, 9.873], [3.403, 3.081, 11.264], [5.935, 3.091, 9.423], [7.702, 6.111, 14.099], [6.857, 8.356, 6.808], [5.128, 5.056, 11.024], [2.494, 5.504, 10.936], [9.68, 3.802, 9.208], [5.72, 7.553, 12.865], [1.055, 6.288, 7.374], [3.676, 4.617, 11.556], [7.222, 7.518, 13.522], [1.317, 7.613, 8.264], [8.447, 9.49, 11.792], [0.813, 2.128, 5.533], [0.983, 6.87, 12.672], [2.126, 0.716, 7.425], [9.182, 4.891, 17.672], [0.579, 9.338, 15.341], [6.137, 9.443, 5.812], [5.69, 1.719, 11.656], [1.396, 7.5, 9.899], [4.698, 8.508, 12.007], [9.445, 3.956, 11.883], [4.614, 9.961, 12.74], [5.452, 5.758, 6.934], [6.523, 1.863, 10.276], [3.242, 7.932, 6.143], [4.287, 6.706, 6.328], [5.311, 8.774, 10.556], [4.372, 2.923, 6.336], [5.309, 5.519, 8.541], [2.425, 1.85, 10.892], [8.451, 8.031, 12.572], [7.39, 7.73, 19.272], [9.022, 9.362, 15.833], [2.074, 3.758, 21.512], [3.824, 5.173, 21.998], [5.504, 9.099, 15.989], [7.281, 0.75, 18.033], [3.823, 10.42, 22.012], [5.578, 6.285, 21.718], [5.661, 8.634, 19.512], [9.072, 3.755, 21.516], [0.323, 5.17, 21.998], [9.104, 8.891, 19.438], [7.185, 8.553, 14.773], [2.073, 1.033, 21.716], [9.224, 3.764, 19.384], [3.822, 9.046, 23.484], [1.596, 4.034, 15.593], [7.32, 3.797, 23.471], [1.962, 8.886, 19.21], [5.54, 4.69, 17.63], [9.074, 2.504, 23.1], [2.073, 9.006, 21.528], [3.82, 3.801, 23.469], [0.325, 10.418, 22.012], [7.356, 10.246, 19.844], [7.296, 4.488, 19.857], [2.4, 10.372, 17.899], [0.166, 6.348, 17.541], [0.37, 10.0, 19.934], [7.326, 5.17, 22.002], [0.323, 6.604, 23.529], [0.292, 5.105, 19.84], [3.824, 1.362, 23.528], [5.571, 3.76, 21.514], [5.571, 9.008, 21.528], [1.944, 7.542, 17.333], [9.374, 0.978, 14.843], [0.324, 1.36, 23.53], [0.326, 3.799, 23.469], [3.766, 4.992, 13.114], [2.074, 7.751, 23.108], [3.814, 4.945, 19.806], [7.329, 6.604, 23.532], [9.073, 1.027, 21.721], [5.576, 1.033, 21.718], [8.658, 2.206, 18.158], [9.122, 10.006, 17.73], [6.97, 2.365, 16.382], [4.24, 1.257, 16.529], [9.075, 6.283, 21.714], [9.072, 9.004, 21.527], [3.824, 6.606, 23.528], [5.462, 3.755, 19.355], [7.322, 10.418, 22.014], [5.574, 2.508, 23.099], [3.412, 2.496, 18.961], [1.868, 3.732, 19.422], [1.796, 4.787, 17.616], [5.424, 9.865, 17.922], [2.074, 2.509, 23.098], [3.876, 10.255, 19.936], [2.072, 6.285, 21.713], [0.158, 7.665, 19.088], [5.605, 7.322, 16.747], [9.188, 2.461, 16.131], [7.324, 1.359, 23.534], [9.075, 7.751, 23.108], [0.324, 9.046, 23.484], [5.576, 7.754, 23.109], [9.181, 7.463, 16.572], [7.319, 9.045, 23.485], [0.366, 2.572, 19.456], [0.794, 2.371, 16.341], [3.858, 7.762, 19.28], [5.706, 4.303, 14.956], [7.323, 5.512, 16.32], [10.244, 1.795, 12.755], [2.106, 0.386, 15.87], [9.829, 5.356, 13.56], [0.71, 3.621, 13.888], [8.827, 4.072, 15.172], [3.448, 3.285, 15.101], [5.689, 1.28, 14.203], [4.026, 0.876, 18.466], [7.184, 10.323, 16.267], [9.741, 10.359, 11.945], [3.804, 6.187, 17.741], [0.618, 5.883, 15.458], [5.391, 2.398, 15.588], [1.76, 1.255, 12.207], [3.372, 5.805, 15.466], [7.195, 10.302, 12.504], [1.956, 7.65, 14.898]]}, "run_times": ["melt and quench of 2 cells with the learned potential PET-MAD, 64 runs (165 atoms): 2,120 to 9,281 s each on 4 vCPUs (AMD EPYC, Intel Xeon).", "r²SCAN relaxation, 128 runs (165 atoms): 113 to 1,138 s each on 16 vCPUs (AMD EPYC, Intel Xeon).", "HSE06 single point, 4 runs (165 atoms): 720 to 931 s each on 16 vCPUs (Intel Xeon)."]}